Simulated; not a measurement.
{"formula": "In2Cr3O8", "space_group": "C2/m", "property": "phonon spectrum", "method": {"name": "harmonic phonons by finite displacements in r²SCAN+U", "program": "Our DFT code for the forces and phonopy 4.13 for the interpolation, with our own scripts for the force constants and sums", "known_error": "In our tests of r²SCAN, 11 of 136 crystals with a measured structure had an imaginary mode, and in 7 crystals whose lowest mode was at 20i to 73i cm⁻¹, VASP's lay within 9 cm⁻¹ of it."}, "notes": ["The force constants are from frozen waves at 6 distinct wavevectors, on a superlattice that is at least 9 Å across.", "The electrons are smeared by 0.15 eV, which weakens any anomaly that comes from the Fermi surface.", "The zone's boundary is listed only where a wave doubles the cell.", "r²SCAN can invent an imaginary mode in a magnetic metal: in our test it gave a stable ferromagnet (hcp Co) a large one, in two programs.", "The k-points can move a metal's low modes far: in our tests a denser mesh raised one by half in one metal, and made a large imaginary one real in another.", "The dispersion's lines are in the reciprocal axes of the conventional cell, and run from Γ up to the wave that doubles the primitive cell. A point with * is interpolated, which is least sure for the lowest branches, and can make a real mode imaginary. On a superlattice under 10 Å across, a low mode with * can be off by half or more, as one was in our test of HfVGe.", "A negative frequency is an imaginary one.", "Wavevectors q are in the reciprocal axes of the conventional cell.", "The remaining notes are on the crystal's structure and ground state.", "r²SCAN+U can choose the wrong magnetic order, or give one to a crystal that really has none."], "caution": "Some of these results are doubtful; see the notes after them.", "structure": {"cell": {"a": 10.595, "b": 5.896, "c": 4.946, "beta": 110.06}, "sites": [["In", "4i", 0.2767, 0, 0.8383], ["Cr", "2a", 0, 0, 0], ["Cr", "4h", 0, 0.2578, 0.5], ["O", "4i", 0.1049, 0, 0.4177], ["O", "4i", 0.3988, 0, 0.5769], ["O", "8j", 0.1164, 0.2244, 0.9008]], "relaxed_in": "r²SCAN+U (U = 1 eV on Cr)", "starting_structure": "a calculated one from the Alexandria database"}, "values": {"has_imaginary_modes": true, "most_imaginary_frequency_cm-1": -265, "most_imaginary_at": "q = (1, 0, 0)", "highest_frequency_cm-1": 704, "optical_frequencies_at_gamma_cm-1": [142, 154, 155, 159, 170, 194, 231, 250, 271, 275, 275, 281, 345, 349, 368, 382, 394, 421, 422, 433, 438, 439, 457, 463, 473, 475, 489, 523, 534, 547, 553, 575, 605, 621, 627, 680], "frequencies_at_zone_boundary_cm-1": {"q = (1, 0, 0)": [-265, 75, 81, 115, 130, 149, 166, 181, 182, 224, 225, 255, 264, 271, 275, 327, 377, 388, 390, 396, 397, 419, 425, 434, 446, 465, 473, 477, 489, 492, 523, 526, 534, 568, 600, 609, 611, 637, 704], "q = (1, 0, 1/2)": [-53, 97, 115, 131, 151, 151, 153, 175, 197, 224, 245, 250, 267, 288, 302, 314, 333, 371, 401, 402, 407, 413, 424, 428, 434, 478, 479, 479, 499, 499, 510, 526, 540, 566, 584, 611, 615, 653, 677], "q = (1/2, 1/2, 0)": [62, 94, 116, 123, 138, 147, 162, 174, 212, 238, 244, 257, 264, 267, 288, 332, 344, 351, 399, 402, 405, 408, 422, 436, 446, 452, 462, 485, 490, 502, 503, 539, 540, 575, 578, 584, 624, 644, 669], "q = (1/2, 1/2, 1/2)": [69, 113, 135, 143, 144, 163, 163, 193, 208, 230, 252, 259, 277, 316, 319, 331, 333, 361, 371, 377, 403, 422, 426, 432, 456, 463, 472, 488, 495, 507, 515, 527, 534, 555, 572, 585, 635, 657, 657], "q = (0, 0, 1/2)": [98, 103, 121, 139, 139, 142, 184, 190, 192, 233, 246, 252, 287, 306, 317, 340, 343, 345, 393, 406, 407, 408, 431, 434, 452, 479, 481, 486, 490, 510, 513, 527, 531, 541, 561, 594, 633, 658, 668]}, "dispersion_cm-1": {"(ζ, 0, 0)": {"ζ = 0": [0, 0, 0, 142, 154, 155, 159, 170, 194, 231, 250, 271, 275, 275, 281, 345, 349, 368, 382, 394, 421, 422, 433, 438, 439, 457, 463, 473, 475, 489, 523, 533, 547, 553, 575, 605, 621, 627, 680], "ζ = 1/2*": [-140, 46, 51, 119, 140, 150, 159, 172, 181, 224, 230, 254, 264, 275, 287, 331, 368, 377, 387, 393, 412, 418, 427, 430, 445, 467, 468, 469, 488, 492, 520, 541, 542, 559, 579, 607, 612, 639, 691], "ζ = 1": [-265, 75, 81, 115, 130, 149, 166, 181, 182, 224, 225, 255, 264, 271, 275, 327, 377, 388, 390, 396, 397, 419, 425, 434, 446, 465, 473, 477, 489, 492, 523, 526, 534, 568, 600, 609, 611, 637, 704]}, "(0, ζ, 0)": {"ζ = 0": [0, 0, 0, 142, 154, 155, 159, 170, 194, 231, 250, 271, 275, 275, 281, 345, 349, 368, 382, 394, 421, 422, 433, 438, 439, 457, 463, 473, 475, 489, 523, 533, 547, 553, 575, 605, 621, 627, 680], "ζ = 1/2*": [-82, 84, 121, 129, 129, 146, 162, 177, 227, 228, 253, 260, 265, 269, 296, 327, 339, 371, 389, 399, 405, 407, 420, 440, 443, 462, 462, 486, 497, 497, 500, 521, 537, 572, 578, 605, 614, 653, 664], "ζ = 1": [-265, 75, 81, 115, 130, 149, 166, 181, 182, 224, 225, 255, 264, 271, 275, 327, 377, 388, 390, 396, 397, 419, 425, 434, 446, 465, 473, 477, 489, 492, 523, 526, 534, 568, 600, 609, 611, 637, 704]}, "(0, 0, ζ)": {"ζ = 0": [0, 0, 0, 142, 154, 155, 159, 170, 194, 231, 250, 271, 275, 275, 281, 345, 349, 368, 382, 394, 421, 422, 433, 438, 439, 457, 463, 473, 475, 489, 523, 533, 547, 553, 575, 605, 621, 627, 680], "ζ = 1/4*": [64, 64, 103, 135, 148, 148, 173, 194, 208, 211, 241, 256, 278, 298, 304, 343, 347, 356, 387, 391, 409, 414, 436, 440, 453, 463, 466, 475, 488, 499, 512, 530, 549, 552, 569, 599, 619, 640, 680], "ζ = 1/2": [98, 103, 121, 139, 139, 142, 184, 190, 192, 233, 246, 252, 287, 306, 317, 340, 343, 345, 393, 406, 407, 408, 431, 434, 452, 479, 481, 486, 490, 510, 513, 527, 531, 541, 561, 594, 633, 658, 668]}}, "density_of_states": {"bin_width_cm-1": 40, "percent_of_modes": [0, 2, 4, 8, 6, 5, 7, 5, 6, 7, 10, 8, 10, 7, 5, 5, 4, 1], "percent_imaginary": 0.8}, "mean_frequency_cm-1": null, "zero_point_energy_meV_per_atom": null, "vibrational_entropy_J_per_K_mol_atoms": null, "isochoric_heat_capacity_J_per_K_mol_atoms": null}, "ground_state": {"method": "r²SCAN+U", "program": "our DFT code", "energy_above_hull_meV_per_atom": 25, "magnetic_order": "antiferromagnetic", "kind_of_order_is_decided_in_this_method": false}, "notes_on_the_results": {"notes": ["The imaginary modes weren't calculated again with more k-points, although too few can make one where the bands are steep.", "There are imaginary modes at 2 of the 6 wavevectors that were calculated. The lowest calculated mode is 265i cm⁻¹ at the zone-boundary point q = (1, 0, 0). It has 87% of its kinetic energy on O, and moves the atoms mostly along a. O moves furthest. So the crystal, as calculated, would distort at 0 K.", "The sums over the modes don't count as values, since they need every mode to be real. With every imaginary mode, which is 0.8% of all, taken as a real one of the same size, the sums over the zone give a mean frequency of 371 cm⁻¹, a zero-point energy of 68.9 meV per atom, and at 298 K an entropy of 17.4 and a heat capacity of 18.8 J/(K·mol of atoms).", "It's calculated as a metal, without LO–TO splitting, so if the real crystal has a gap, the top of each band of modes may be too low.", "The forces are those of its calculated antiferromagnetic order at 0 K.", "The remaining notes are on the crystal's structure and ground state.", "The magnetic order is undecided, since the lowest states are too close to rank with confidence.", "The crystal comes out as a metal with its U, which suits insulators: a U favours moments, and an order of charges or orbitals that would open a gap can be missed."]}, "run_times": {"this_property": ["Our DFT code, r²SCAN+U single point, 106 runs (spin-polarised): from 27 s (26 atoms, 192 k-points) to 3.9 min (52 atoms, 96 k-points) on 16 vCPUs, summing to 3.0 h.", "phonopy, phonon spectrum and thermal properties from given force constants (13 atoms): 3 s on 4 vCPUs (Intel Xeon).", "phonopy, phonon density of states from given force constants (13 atoms): 2 s on 4 vCPUs (Intel Xeon).", "phonopy, phonon dispersion from given force constants (13 atoms): 1 s on 4 vCPUs (Intel Xeon).", "Together these used 48 vCPU-hours."]}}